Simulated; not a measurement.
{"material": "amorphous Zr₂₃Si₂₁Te₅₆ oxide", "family": "optical oxide films and glasses", "design": {"base": "Te", "second": "Si", "second_percent": 21, "third": "Zr", "third_percent": 23, "fourth": null, "fourth_percent": 0}, "nominal_atomic_percent": {"O": 66.67, "Si": 7.0, "Te": 18.67, "Zr": 7.67}, "method": "One cell of this glass, which learned potentials quenched from the melt and DFT then relaxed. One cell's values scatter about the glass's. Springs kept the hot anions from pairing. So fast a quench leaves more disorder than a real glass has, and the composition may really crystallise or unmix. VASP then calculated the cells in r²SCAN+rVV10 at one k-point, without spin. A cell counts as relaxed if no force is over 0.15 eV/Å. A learned potential proposes how the ions follow a strain or a field, and directions in which it slides are pinned. That can leave one cell's modulus a fifth too high. The moduli are Voigt's averages, an upper bound. Neighbours are counted within 1.32 times the cation's usual distance to its three nearest anions, and their means are over the cations. The mean bond length averages each kind of bond's median. The formation energy is from the elements' crystals and molecules, whose runs had their own cutoff and k-meshes, with no correction. The electrons' responses are plain r²SCAN's. The spectrum is of independent electrons on a finer mesh, with the empty bands raised by HSE06's shift. Tauc's line is fitted where α is 30,000 to 200,000 per cm, and no gap is given where it ends well below the cells' lowest transitions. The index is at 633 nm, from ε∞ in a finite field, with that spectrum's dispersion.", "check_against_measurements": {"summary": "Against measurements on dense films and bulk glasses of oxides and oxynitrides, this method's mean error, and its root-mean-square error in a change, were: density 1% low and 5% (45 cases); Young's modulus 18% low and 21% (29 cases); index 1% high and 3% (34 cases); dielectric constant κ 3% low and 37% (76 cases); Tauc gap 13% low and 23% (31 cases, and 1 with no value). Over amorphous materials of all sorts, they were 1% high and 2% for 50 bond lengths, and 1% high and 13% for 53 coordination numbers. No formation energy or thermal conductivity was compared.", "properties": {"density": {"bar": "met", "least_change_taken_as_resolved": "12%"}, "Young's modulus": {"bar": "missed, with an error in a change of 21% (23% among films), against a bar of 11% and 64% for predicting no change", "least_change_taken_as_resolved": "26%"}, "refractive index": {"bar": "missed, with an error in a change of 4.1% among films, against a bar of 3.5% and 19% for predicting no change", "least_change_taken_as_resolved": "7%"}, "dielectric constant κ": {"bar": "missed, with an error in a change of 37% (45% among films), against a bar of 15% and 90% for predicting no change", "least_change_taken_as_resolved": "57%"}, "Tauc gap": {"bar": "missed, with an error in a change of 23%, against a bar of 9% and 39% for predicting no change", "least_change_taken_as_resolved": "26%"}, "mean bond length": {"bar": "missed, with an error in a change of 2.7% among films, against a bar of 2% and 22% for predicting no change", "least_change_taken_as_resolved": "4%"}, "mean coordination number": {"bar": "missed, with an error in a change of 13% (15% among films), against a bar of 10% and 69% for predicting no change", "least_change_taken_as_resolved": "17%"}}}, "atoms_in_the_cell": {"O": 68, "Si": 7, "Te": 19, "Zr": 8}, "density_g_per_cm3": 4.904, "youngs_modulus_gpa": 66.784, "mean_coordination": 4.5, "mean_bond_length_angstrom": 1.946, "formation_energy_ev_per_atom": -2.087, "static_dielectric_constant": 14.99, "refractive_index": 2.035, "tauc_gap_ev": 3.806, "bulk_modulus_gpa": 44.153, "shear_modulus_gpa": 26.759, "electronic_dielectric_constant": 3.953, "hse06_gap_between_levels_at_gamma_ev": 4.046, "failures": [], "structure_from_the_learned_potential": {"cubic_cell_side_angstrom": 11.398, "positions_angstrom": {"O": [[1.753, 0.58, 1.783], [7.542, 2.757, 1.725], [8.067, 5.209, 8.798], [11.337, 8.728, 9.778], [6.49, 7.847, 9.496], [3.677, 6.841, 4.707], [5.371, 2.279, 9.742], [9.029, 0.131, 1.657], [9.932, 4.188, 10.315], [7.329, 3.793, 10.737], [8.738, 0.996, 4.828], [4.171, 9.099, 10.336], [0.713, 2.006, 9.457], [3.994, 9.423, 1.626], [9.522, 9.765, 6.492], [2.058, 1.046, 4.581], [1.387, 10.864, 9.433], [7.004, 5.033, 6.402], [0.053, 10.226, 2.821], [9.476, 6.415, 4.267], [4.29, 0.775, 2.872], [7.602, 0.772, 7.27], [2.548, 3.511, 11.226], [11.21, 2.485, 0.917], [4.735, 4.158, 5.732], [7.747, 8.144, 2.819], [7.992, 7.334, 7.245], [5.482, 7.199, 1.128], [10.195, 2.087, 6.762], [3.737, 0.061, 11.379], [9.624, 5.186, 6.69], [11.279, 7.241, 7.396], [0.97, 4.683, 8.766], [7.496, 1.073, 11.077], [3.42, 4.222, 8.144], [8.461, 2.506, 8.785], [4.972, 11.096, 8.514], [5.246, 4.467, 0.576], [10.261, 0.181, 8.875], [1.678, 2.942, 6.693], [11.263, 8.331, 4.925], [11.041, 1.862, 3.443], [0.901, 0.472, 7.192], [4.976, 8.835, 6.867], [4.671, 6.176, 10.002], [4.827, 1.866, 7.154], [5.49, 3.357, 3.362], [11.121, 10.854, 0.021], [2.038, 9.746, 5.551], [6.284, 1.525, 5.19], [11.064, 11.175, 5.159], [7.429, 10.056, 8.218], [1.713, 5.517, 6.39], [10.668, 7.713, 2.15], [8.386, 10.267, 10.668], [1.109, 6.25, 3.96], [4.27, 11.248, 5.413], [1.883, 9.366, 0.132], [7.128, 10.135, 5.344], [0.848, 5.337, 0.397], [4.798, 6.37, 7.274], [2.376, 7.52, 8.737], [11.367, 3.986, 4.801], [9.499, 4.212, 2.592], [7.166, 5.468, 2.875], [5.091, 8.838, 4.078], [6.65, 10.448, 1.329], [2.87, 4.718, 2.449]], "Si": [[7.918, 11.092, 0.595], [0.697, 9.93, 10.571], [0.436, 0.613, 8.742], [8.541, 3.871, 9.625], [1.924, 4.287, 7.517], [8.214, 5.693, 7.231], [3.456, 9.805, 0.181]], "Te": [[2.621, 5.247, 4.495], [2.917, 10.823, 4.176], [7.455, 3.677, 3.365], [8.895, 6.667, 2.496], [0.67, 8.481, 3.127], [11.269, 3.647, 2.782], [5.274, 4.514, 7.53], [4.039, 1.31, 8.796], [6.126, 6.019, 11.216], [0.594, 6.977, 9.117], [3.343, 1.396, 1.353], [0.262, 9.865, 6.418], [8.136, 8.451, 8.852], [8.945, 10.443, 4.802], [5.391, 7.552, 5.473], [4.649, 2.341, 4.815], [2.751, 5.221, 0.614], [6.181, 2.579, 0.265], [8.399, 2.224, 6.314]], "Zr": [[0.421, 1.846, 5.544], [11.031, 6.099, 5.587], [5.859, 8.859, 2.218], [5.878, 11.092, 6.59], [0.405, 3.568, 10.635], [8.365, 0.383, 9.19], [4.403, 7.884, 8.815], [11.008, 0.482, 1.7]]}}, "structure_relaxed_by_dft": {"cubic_cell_side_angstrom": 11.455, "positions_angstrom": {"O": [[1.781, 0.661, 1.772], [7.54, 2.828, 1.726], [8.141, 5.22, 8.827], [11.42, 8.753, 9.82], [6.511, 7.892, 9.476], [3.647, 6.888, 4.774], [5.449, 2.266, 9.755], [9.111, 0.167, 1.655], [9.997, 4.171, 10.337], [7.396, 3.79, 10.771], [8.756, 0.967, 4.878], [4.196, 9.175, 10.328], [0.71, 2.01, 9.501], [4.056, 9.439, 1.579], [9.564, 9.803, 6.499], [2.067, 1.044, 4.602], [1.367, 10.924, 9.476], [7.025, 5.068, 6.455], [0.121, 10.311, 2.873], [9.533, 6.453, 4.312], [4.29, 0.732, 2.896], [7.653, 0.758, 7.294], [2.55, 3.539, 11.325], [11.255, 2.485, 0.908], [4.758, 4.172, 5.784], [7.749, 8.15, 2.916], [8.05, 7.361, 7.278], [5.615, 7.259, 1.088], [10.237, 2.092, 6.763], [3.744, 0.057, 11.44], [9.67, 5.204, 6.697], [11.338, 7.25, 7.453], [0.986, 4.702, 8.817], [7.53, 1.095, 11.148], [3.442, 4.228, 8.166], [8.501, 2.501, 8.801], [5.061, 11.186, 8.543], [5.3, 4.509, 0.527], [10.295, 0.189, 8.913], [1.671, 2.942, 6.744], [11.326, 8.396, 4.95], [11.088, 1.873, 3.469], [0.885, 0.472, 7.228], [4.978, 8.858, 6.87], [4.683, 6.241, 10.047], [4.833, 1.889, 7.177], [5.522, 3.364, 3.426], [11.198, 10.869, 0.049], [2.016, 9.831, 5.57], [6.294, 1.512, 5.235], [11.102, 11.241, 5.203], [7.494, 10.085, 8.25], [1.715, 5.518, 6.419], [10.649, 7.824, 2.223], [8.419, 10.348, 10.728], [1.098, 6.281, 4.009], [4.269, 11.289, 5.457], [1.919, 9.408, 0.102], [7.162, 10.171, 5.358], [0.838, 5.357, 0.401], [4.799, 6.39, 7.306], [2.375, 7.543, 8.768], [0.002, 3.996, 4.817], [9.534, 4.201, 2.671], [7.213, 5.477, 2.97], [5.088, 8.867, 4.091], [6.73, 10.508, 1.38], [2.848, 4.804, 2.467]], "Si": [[7.976, 11.175, 0.612], [0.71, 9.965, 10.618], [0.418, 0.617, 8.782], [8.596, 3.87, 9.649], [1.931, 4.296, 7.56], [8.26, 5.715, 7.259], [3.493, 9.853, 0.145]], "Te": [[2.606, 5.288, 4.523], [2.93, 10.885, 4.205], [7.484, 3.671, 3.399], [8.902, 6.697, 2.568], [0.643, 8.542, 3.141], [11.303, 3.657, 2.821], [5.288, 4.562, 7.574], [4.103, 1.321, 8.83], [6.158, 6.061, 11.216], [0.607, 7.0, 9.169], [3.41, 1.394, 1.369], [0.253, 9.931, 6.44], [8.17, 8.472, 8.872], [8.977, 10.487, 4.829], [5.375, 7.584, 5.474], [4.678, 2.373, 4.89], [2.729, 5.258, 0.622], [6.231, 2.618, 0.238], [8.442, 2.213, 6.346]], "Zr": [[0.433, 1.849, 5.569], [11.09, 6.146, 5.637], [5.899, 8.914, 2.231], [5.913, 11.145, 6.596], [0.408, 3.567, 10.698], [8.389, 0.376, 9.233], [4.409, 7.926, 8.83], [11.1, 0.496, 1.704]]}}, "run_times": ["melt and quench on the learned potential PET-MAD-S 1.6 (with VASP's single points, to correct its pressure), 6 runs (99 to 102 atoms): 3,702 to 7,761 s each on 4 vCPUs (AMD EPYC, Intel Xeon).", "r²SCAN+rVV10 relaxation in VASP, 6 runs (99 to 102 atoms): 345 to 1,336 s each on 16 vCPUs (AMD EPYC, Intel Xeon).", "r²SCAN response to a field in VASP, 4 runs (99 to 102 atoms): 1,117 to 4,078 s each on 16 vCPUs (AMD EPYC, Intel Xeon).", "r²SCAN+rVV10 force constants in VASP, 4 runs (99 to 102 atoms): 553 to 764 s each on 16 vCPUs (AMD EPYC).", "r²SCAN+rVV10 elastic constants in VASP, 6 runs (99 to 102 atoms): 721 to 3,589 s each on 16 vCPUs (AMD EPYC, Intel Xeon).", "HSE06 levels in VASP, 4 runs (99 to 102 atoms): 122 to 266 s each on 16 vCPUs (AMD EPYC, Intel Xeon).", "r²SCAN optical spectrum in VASP, 4 runs (99 to 102 atoms): 492 to 779 s each on 16 vCPUs (AMD EPYC, Intel Xeon)."]}